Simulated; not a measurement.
{"formula": "Ga3AlN4", "space_group": "Pm", "property": "band gap under pressure", "method": {"name": "r²SCAN, from cells of slightly less and more volume with the shape and atoms relaxed, at 0 K", "program": "dft", "known_error": "In our tests of r²SCAN on nine mostly stiff crystals without moments, the gap's dE/d ln V was on average 1.0 eV from the measured one and its dE/dP 7 meV per GPa, though a soft crystal's error per GPa can be many times that."}, "notes": ["The remaining notes are on the crystal's structure and ground state.", "The gap in r²SCAN is typically 20 to 30% too narrow, by our tests."], "values": {"gap_slope_with_pressure_meV_per_GPa": 35.9, "gap_slope_with_log_volume_eV": -7.22, "least_direct_gap_slope_with_log_volume_eV": -7.22, "hydrostatic_bulk_modulus_GPa": 201}, "structure": {"cell": {"a": 5.139, "b": 3.163, "c": 5.477, "beta": 90.04}, "sites": [["Ga", "1a", 0, 0, 0], ["Ga", "1a", 0.4993, 0, 0.6653], ["Ga", "1b", 0.0001, 0.5, 0.4964], ["Al", "1b", 0.4987, 0.5, 0.1642], ["N", "1a", 0.3819, 0, 0.0055], ["N", "1a", 0.879, 0, 0.6653], ["N", "1b", 0.3798, 0.5, 0.4909], ["N", "1b", 0.8675, 0.5, 0.1642]], "relaxed_in": "r²SCAN", "starting_structure": "a calculated one from the Materials Project"}, "ground_state": {"method": "r²SCAN", "program": "dft", "energy_above_hull_meV_per_atom": 4, "band_gap_eV": 2.89, "magnetic_order": "none"}, "notes_on_the_results": {"notes": ["With 2% less and more volume (steps of 0.02 in ln V), and the shape and atoms relaxed, the pressure changes by +4.19 and −3.85 GPa, which is a bulk modulus of 201 GPa. Each 1% of volume changes a by 0.33%, b by 0.34% and c by 0.33%, and the angles too.", "The r²SCAN gap changes by +145 meV when squeezed and by −144 meV when stretched, so dE/d ln V is −7.22 eV and dE/dP is 35.9 meV per GPa.", "The gap stays direct, so the least direct gap has nearly the same slope.", "The remaining notes are on the crystal's structure and ground state.", "An estimate puts this formula's other structure higher. It rests on a stored DFT result in the DFT code's r²SCAN."]}, "run_times": {"this_property": ["r²SCAN relaxation in a fixed cell (8 atoms, 400 k-points, 3 steps): 76 s on 4 vCPUs (Intel Xeon Platinum 8488C).", "r²SCAN relaxation in a fixed cell, 6 runs (8 atoms, 400 k-points): from 11 s (2 steps) to 31 s (5 steps) on 16 vCPUs, summing to 2.0 min.", "r²SCAN single point with band energies, 3 runs (8 atoms): from 7 s (90 k-points, bands at 94 k-points) to 8 s (108 k-points, bands at 94 k-points) on 4 vCPUs (AMD EPYC), summing to 22 s.", "Together these used 39 vCPU-minutes."]}}